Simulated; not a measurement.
{"material": "amorphous SiO₂/largely crystalline HfO₂ with an oxide layer of U, at 3.6×10¹⁴ cations/cm²", "family": "thinner and thicker dipole layers between amorphous silica and largely crystalline hafnia", "design": {"dopant": "U", "codopant": null, "share": 50, "cations": 4}, "added_cations_1e14_per_cm2": {"U": 3.63}, "method": "Learned potentials made this structure. NEP89 quenched the two films, and PET-MAD relaxed them, and then, with every mass set to 25 u, melted the middle of the stack at 5000 K, held it at 3200 K for 4.5 ps, cooled it to 1400 K in 9 ps and then to 100 K, and relaxed it. r²SCAN at 500 eV (PAW, Γ point, dipole correction) then relaxed it for up to 12 steps, towards 0.12 eV/Å. Atoms tagged 0 stayed where the potentials put them, and those tagged 2 moved as one body. The undoped stacks' and crystalline oxides' values were calculated beforehand in the DFT code, with the same PAW files. A threshold shift is the vacuum step of a blank, which is the same stack with a layer of HfO₂, less this stack's. The blank's layer has as many cations as this one. What HSE06 adds to the blank is taken from a blank with eight. No cell was tested for whether bonds still join the silica to the hafnia.", "check_against_measurements": "At this dose the method failed its check. With La, Al and Y, mean shifts from the blank were 0.165 V off, where predicting no shift gives 0.166, though the three came out in the measured order. From the stack with no layer, which wasn't the check's zero, they were 0.05 V off. The measured values were interpolated or scaled from other doses, and the other elements and quantities are unchecked at this one. No measured shift was compared for U.", "limits": "There is no silicon channel, gate metal or fixed charge, and the layer was put at the interface by hand. The potentials have no explicit long-range electrostatics. PET-MAD's energies favour large dipoles more than r²SCAN's do, so it probably exaggerates differences between layers. The slab's free faces can set its gap. The melt's height is fixed by an assumed volume for each oxide, which the added thickness mostly repeats.", "note": "This is one small glass. Its step scatters from glass to glass by 0.6 to 1.2 V, depending on the layer, so only the mean of many is a prediction. A state's shares are as the DFT code divides it among the atoms, and another division would give other shares.", "zero_of_the_shifts": "The blank only adds HfO₂ to HfO₂, which should shift nothing, yet its vacuum step lies 0.21 ± 0.05 V from that of the stack with no layer, for an unknown cause. So the zero of these shifts is unsure by about that much, and those from the blank were mostly more negative than the measured ones.", "threshold_shift_of_all_cells_V": {"mean": -0.295, "standard_error": 0.068, "cells": 122, "mean_from_the_stack_with_no_layer": -0.094}, "r2SCAN": {"vacuum_step_hafnia_less_silica_eV": -1.717, "slab_gap_eV": 1.304, "highest_filled_state_shares": {"Si": 0.0, "O": 0.71, "Hf": 0.01, "U": 0.28}, "lowest_empty_state_shares": {"Si": 0.0, "O": 0.15, "Hf": 0.01, "U": 0.85}, "threshold_shift_V": 0.379, "largest_force_left_eV_per_angstrom": 0.086, "dopants": {"U": {"effective_coordination_number": 4.88, "oxygen_bond_angstrom": 2.02, "share_of_its_oxygens_on_Si": 0.1, "share_of_its_oxygens_on_Hf": 0.9}}, "Si_O_Si_bridges": 44, "oxygens_on_one_Si": 8, "O_O_bonds": 0}, "structure_from_the_learned_potentials": {"cell_angstrom": [10.5, 10.5, 29.0], "elements": "Si O O O O Si Si O O O Si O Si O O Si Si O Si Si O O O O O O O Si O O Si O O O O O O O Si O Si Si O O Si O Si O O O O Si O O O O Si O O O Si O O Si O O Si O O Si Si Si O O O O Hf O O Hf Hf O O O O O Hf O O O O O Hf O O O Hf O O O O O O Hf O O Hf Hf Hf O O O O O Hf O O Hf Hf Hf O O Hf O O Hf O O O O Hf Hf O O Hf O Hf O Hf Hf O Hf Hf O O U O O O O O O U U O O O U O O", "tags": "1111101001001000110101010100110100111100100110101001001000011110010110111121112112111211121211222122111121221212211111122222212121221122221222221111111111111111", "positions_angstrom": [[8.066, 4.851, 14.833], [7.428, 9.698, 12.157], [2.489, 8.734, 11.607], [9.078, 4.972, 18.046], [7.961, 6.45, 15.131], [1.683, 9.349, 6.136], [9.098, 6.99, 9.796], [3.358, 4.165, 8.731], [4.925, 0.256, 5.893], [8.562, 8.463, 10.202], [9.61, 0.079, 6.32], [5.833, 0.377, 8.36], [4.061, 4.64, 12.678], [0.012, 7.313, 9.012], [5.95, 8.423, 5.564], [5.747, 9.278, 8.63], [7.937, 2.143, 10.181], [2.481, 4.206, 12.775], [7.364, 8.308, 6.408], [4.942, 2.197, 10.939], [2.105, 6.207, 7.979], [10.431, 4.293, 12.425], [8.967, 1.576, 6.142], [7.95, 4.7, 13.214], [4.511, 8.769, 7.684], [5.6, 9.177, 10.281], [7.072, 8.589, 7.991], [4.584, 9.181, 6.09], [8.631, 0.75, 10.636], [1.752, 0.403, 12.823], [1.116, 0.447, 8.441], [4.698, 3.706, 11.514], [8.209, 4.13, 6.832], [3.106, 8.949, 5.412], [6.845, 4.133, 15.72], [1.422, 6.496, 12.08], [6.345, 2.328, 10.189], [5.194, 0.871, 11.852], [8.014, 2.541, 7.064], [8.266, 6.064, 8.732], [8.764, 9.731, 11.213], [0.682, 6.831, 7.607], [0.907, 7.991, 6.529], [10.244, 9.524, 11.857], [5.823, 9.848, 11.81], [1.533, 2.036, 8.426], [8.269, 7.665, 16.132], [8.243, 2.182, 8.636], [1.538, 4.758, 10.271], [2.145, 10.183, 7.448], [6.48, 2.259, 6.656], [1.33, 9.943, 11.588], [10.131, 0.107, 7.877], [10.202, 5.732, 6.951], [3.754, 4.3, 16.27], [7.892, 6.78, 6.239], [8.597, 5.654, 7.183], [3.987, 2.076, 7.466], [8.492, 9.428, 6.0], [9.052, 6.061, 11.135], [1.303, 4.891, 11.882], [3.372, 6.659, 10.167], [8.519, 3.419, 10.964], [5.31, 1.259, 7.097], [0.48, 10.253, 5.442], [3.646, 1.894, 10.018], [3.064, 2.584, 8.664], [1.291, 10.465, 10.008], [1.102, 5.052, 15.888], [2.675, 5.5, 9.299], [2.844, 7.161, 11.654], [8.932, 4.636, 11.922], [5.446, 2.764, 17.622], [1.999, 3.05, 17.847], [1.938, 9.296, 21.774], [0.213, 0.214, 19.939], [7.069, 9.232, 18.305], [9.793, 8.125, 16.198], [8.937, 9.296, 21.772], [3.665, 9.377, 18.112], [1.753, 6.957, 19.433], [3.689, 8.969, 23.586], [3.74, 9.867, 15.939], [10.442, 7.971, 19.087], [3.578, 7.906, 19.67], [1.934, 1.323, 21.572], [0.006, 3.492, 16.943], [0.225, 5.602, 19.99], [3.79, 5.352, 19.992], [5.438, 4.044, 21.772], [7.162, 2.64, 19.609], [8.938, 4.048, 21.776], [5.421, 6.834, 19.507], [5.542, 5.316, 18.092], [3.687, 1.277, 23.526], [0.187, 6.529, 23.537], [3.689, 10.408, 22.056], [0.703, 9.955, 15.486], [7.188, 6.528, 23.532], [1.939, 4.047, 21.771], [4.898, 4.246, 13.962], [7.134, 0.141, 19.901], [7.172, 8.91, 15.957], [5.429, 1.42, 19.417], [0.19, 3.718, 23.586], [9.325, 4.122, 15.445], [5.437, 7.823, 23.162], [0.187, 10.41, 22.057], [5.505, 9.753, 15.05], [7.186, 3.718, 23.588], [5.514, 0.103, 17.902], [0.187, 8.971, 23.585], [8.935, 1.324, 21.576], [3.692, 0.113, 19.812], [5.168, 2.943, 15.408], [3.706, 2.604, 19.656], [8.934, 10.228, 18.014], [8.976, 1.293, 19.367], [8.94, 6.567, 19.457], [8.937, 7.824, 23.163], [8.939, 6.575, 21.578], [3.689, 6.527, 23.534], [5.437, 2.572, 23.162], [5.435, 1.323, 21.576], [0.187, 1.277, 23.529], [1.777, 1.534, 19.371], [7.186, 8.969, 23.587], [7.148, 7.956, 19.877], [5.435, 6.571, 21.579], [2.013, 8.209, 17.646], [8.938, 2.572, 23.162], [1.937, 7.825, 23.166], [8.562, 2.482, 17.523], [7.24, 5.365, 19.91], [0.188, 5.162, 22.063], [5.439, 9.294, 21.77], [3.689, 5.161, 22.061], [7.188, 1.276, 23.533], [0.254, 9.293, 17.504], [7.188, 5.159, 22.06], [1.936, 6.575, 21.581], [1.938, 2.572, 23.158], [7.189, 10.41, 22.059], [3.688, 3.718, 23.586], [5.332, 8.156, 17.96], [2.561, 6.272, 15.587], [1.748, 7.603, 14.618], [3.338, 1.998, 14.844], [0.009, 2.573, 19.04], [3.967, 6.305, 12.558], [5.184, 9.21, 13.165], [1.888, 0.273, 17.79], [1.984, 0.7, 15.036], [3.637, 4.179, 18.258], [5.911, 1.142, 14.972], [2.342, 5.754, 17.963], [4.221, 7.058, 15.667], [7.29, 3.992, 18.016], [7.955, 7.319, 17.703], [0.617, 2.067, 15.748]]}, "structure_after_r2SCAN": {"cell_angstrom": [10.5, 10.5, 29.0], "elements": "Si O O O O Si Si O O O Si O Si O O Si Si O Si Si O O O O O O O Si O O Si O O O O O O O Si O Si Si O O Si O Si O O O O Si O O O O Si O O O Si O O Si O O Si O O Si Si Si O O O O Hf O O Hf Hf O O O O O Hf O O O O O Hf O O O Hf O O O O O O Hf O O Hf Hf Hf O O O O O Hf O O Hf Hf Hf O O Hf O O Hf O O O O Hf Hf O O Hf O Hf O Hf Hf O Hf Hf O O U O O O O O O U U O O O U O O", "tags": "1111101001001000110101010100110100111100100110101001001000011110010110111121112112111211121211222122111121221212211111122222212121221122221222221111111111111111", "positions_angstrom": [[8.044, 4.947, 14.681], [7.41, 9.759, 12.124], [2.458, 8.688, 11.597], [9.121, 5.155, 17.844], [7.88, 6.541, 14.982], [1.683, 9.349, 6.136], [9.104, 6.989, 9.784], [3.358, 4.165, 8.731], [4.925, 0.256, 5.893], [8.552, 8.444, 10.228], [9.61, 0.079, 6.32], [5.833, 0.377, 8.36], [4.094, 4.568, 12.575], [0.012, 7.313, 9.012], [5.95, 8.423, 5.564], [5.747, 9.278, 8.63], [7.988, 2.105, 10.178], [2.529, 4.09, 12.654], [7.364, 8.308, 6.408], [4.949, 2.164, 10.908], [2.105, 6.207, 7.979], [10.45, 4.226, 12.407], [8.967, 1.576, 6.142], [7.927, 4.736, 13.085], [4.511, 8.769, 7.684], [5.591, 9.165, 10.264], [7.072, 8.589, 7.991], [4.584, 9.181, 6.09], [8.73, 0.738, 10.621], [1.782, 0.425, 12.752], [1.116, 0.447, 8.441], [4.723, 3.733, 11.338], [8.209, 4.13, 6.832], [3.106, 8.949, 5.412], [6.881, 4.15, 15.57], [1.448, 6.417, 12.155], [6.398, 2.207, 10.254], [5.114, 0.845, 11.86], [8.014, 2.541, 7.064], [8.266, 6.064, 8.732], [8.774, 9.724, 11.215], [0.682, 6.831, 7.607], [0.907, 7.991, 6.529], [10.25, 9.502, 11.874], [5.805, 9.851, 11.767], [1.533, 2.036, 8.426], [8.265, 7.767, 15.948], [8.243, 2.182, 8.636], [1.496, 4.78, 10.236], [2.145, 10.183, 7.448], [6.48, 2.259, 6.656], [1.325, 9.914, 11.558], [10.131, 0.107, 7.877], [10.202, 5.732, 6.951], [3.875, 4.588, 16.039], [7.892, 6.78, 6.239], [8.597, 5.654, 7.183], [3.987, 2.076, 7.466], [8.492, 9.428, 6.0], [9.144, 6.047, 11.106], [1.318, 4.827, 11.854], [3.38, 6.614, 10.219], [8.559, 3.406, 10.915], [5.31, 1.259, 7.097], [0.48, 10.253, 5.442], [3.653, 1.861, 9.995], [3.064, 2.584, 8.664], [1.285, 10.442, 9.996], [1.214, 5.277, 15.613], [2.675, 5.5, 9.299], [2.838, 7.125, 11.696], [8.978, 4.62, 11.856], [5.449, 2.892, 17.446], [2.059, 3.189, 17.59], [1.948, 9.485, 21.55], [0.217, 0.419, 19.727], [7.076, 9.411, 18.085], [9.801, 8.196, 16.005], [8.946, 9.485, 21.549], [3.639, 9.557, 17.93], [1.794, 7.099, 19.216], [3.698, 9.159, 23.363], [3.614, 10.056, 15.812], [10.476, 8.147, 18.908], [3.585, 8.111, 19.472], [1.943, 1.513, 21.349], [0.099, 3.767, 16.717], [0.257, 5.767, 19.757], [3.792, 5.565, 19.749], [5.447, 4.234, 21.549], [7.16, 2.84, 19.415], [8.948, 4.237, 21.552], [5.435, 7.025, 19.285], [5.602, 5.486, 17.874], [3.696, 1.466, 23.303], [0.196, 6.718, 23.314], [3.698, 10.598, 21.832], [0.612, 10.131, 15.29], [7.197, 6.717, 23.308], [1.948, 4.237, 21.547], [5.006, 4.063, 13.767], [7.158, 0.34, 19.67], [7.187, 9.015, 15.78], [5.432, 1.585, 19.221], [0.2, 3.907, 23.362], [9.375, 4.341, 15.276], [5.447, 8.013, 22.939], [0.196, 10.6, 21.833], [5.359, 9.544, 14.94], [7.196, 3.908, 23.364], [5.492, 0.255, 17.729], [0.196, 9.161, 23.362], [8.945, 1.514, 21.352], [3.667, 0.333, 19.598], [5.231, 2.831, 15.252], [3.71, 2.826, 19.454], [8.949, 10.388, 17.803], [9.008, 1.469, 19.152], [8.984, 6.758, 19.251], [8.946, 8.014, 22.94], [8.948, 6.765, 21.355], [3.698, 6.717, 23.311], [5.446, 2.762, 22.938], [5.444, 1.512, 21.352], [0.196, 1.467, 23.305], [1.784, 1.721, 19.153], [7.195, 9.158, 23.363], [7.144, 8.156, 19.668], [5.445, 6.76, 21.355], [2.017, 8.337, 17.416], [8.947, 2.762, 22.938], [1.946, 8.014, 22.943], [8.567, 2.681, 17.348], [7.274, 5.542, 19.675], [0.197, 5.352, 21.84], [5.448, 9.484, 21.547], [3.698, 5.351, 21.838], [7.198, 1.466, 23.31], [0.237, 9.418, 17.289], [7.198, 5.349, 21.837], [1.946, 6.765, 21.358], [1.947, 2.762, 22.935], [7.198, 10.6, 21.836], [3.697, 3.908, 23.363], [5.325, 8.325, 17.732], [2.669, 6.557, 15.373], [1.911, 7.9, 14.387], [3.284, 2.173, 14.871], [0.042, 2.772, 18.816], [3.955, 6.245, 12.618], [5.14, 9.102, 13.046], [1.839, 0.415, 17.592], [1.94, 0.842, 14.915], [3.697, 4.336, 18.001], [5.803, 1.009, 14.825], [2.377, 5.909, 17.715], [4.343, 7.514, 15.371], [7.326, 4.174, 17.841], [7.964, 7.46, 17.53], [0.574, 2.222, 15.621]]}, "run_times": ["melt and quench of 2 cells with the learned potential PET-MAD, 64 runs (160 atoms): 1,976 to 4,891 s each on 4 vCPUs (AMD EPYC, Intel Xeon).", "r²SCAN relaxation, 128 runs (160 atoms): 357 to 4,882 s each on 16 vCPUs (AMD EPYC, Intel Xeon).", "HSE06 single point, 4 runs (160 atoms): 571 to 777 s each on 16 vCPUs (AMD EPYC)."]}